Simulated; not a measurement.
{"material": "Y on β-Ga₂O₃(100)", "family": "contacts to zinc oxide and gallium oxide", "design": {"semiconductor": "beta-Ga2O3", "face": "(100)", "contact": "Y"}, "name": "Y on β-Ga₂O₃(100)", "semiconductor": "beta-Ga2O3", "semiconductor_face": "(100)", "contact": "Y", "contact_structure": "hcp", "contact_space_group": "P6_3/mmc", "spin": "none, so any magnetic order is left out", "terminating_element": null, "segregated_element": null, "method": "Periodic cells of alternating semiconductor and contact, each with two interfaces and its own orientation of the contact, which takes the strain. The learned potential PET-MAD chose each cell's endings and arrangement. The DFT code then relaxed all but the semiconductor's middle in r²SCAN (PAW, 480 eV). A barrier joins r²SCAN's Fermi level to the bulk's HSE06 band edges through the electrostatic potential in that middle. It and the interface energy are means of the cell's two interfaces. The interface energy is against the bulk semiconductor and the strained contact, whose strain energy is the learned potential's, at the chemical potentials given, which are in the middle of any range that is left free, and against the pure element for any added atoms. That with no reservoir has each cell at the potentials that favour it least, of those that the two crystals allow. A relaxation has settled once its forces are under 0.12 eV/Å and the next step promises under 0.03 eV, or once they are under 0.35 eV/Å and two steps have gained under 0.03 eV.", "check_against_measurements": {"summary": "This method failed its comparison with measurements on such contacts. Against published electron barriers of 28 contacts on ZnO and β-Ga₂O₃, it was 0.57 eV off (root mean square), and 0.28 eV too low on average. The difference between two contacts was 0.75 eV off, which is worse than the 0.25 eV of predicting none, as it makes barriers vary with the metal far more than measured ones do. Compounds and interface energies are unchecked. That comparison came before the search was made to favour stoichiometric faces, and a rerun of most of its cases was still worse than predicting none. The calculated gaps of ZnO and β-Ga₂O₃ are only 2.50 and 4.19 eV, against a measured 3.35 (as quoted in Allen's thesis, University of Canterbury, 2008) and 4.88 (as quoted by Mock et al., Physical Review B 96, 245205, 2017), so hole barriers are probably too low. So these values are this method's, and aren't known to be a real contact's.", "properties": {}}, "notes": ["every interface is clean and at 0 K; the search lets the outer 3 to 4 Å of each crystal mix, which for a reactive metal can take up most or all of the contact, as that may be only 11 Å thick", "the search is short and can miss the lowest arrangement, and the barriers have no image lowering or band bending", "the k-mesh is shifted to leave out the zone's centre, so states at a band's very edge aren't sampled; a negative barrier means that the Fermi level lies in the band, and its size is rough", "in choosing the cells, any more or less O than a stoichiometric face has was priced at whichever end of the semiconductor's range of chemical potentials favours it least"], "caution": "Some of these results are doubtful; see the notes after them.", "electron_barrier_eV": 0.03, "hole_barrier_eV": 4.15, "hse06_band_gap_eV": 4.19, "interface_energy_J_per_m2": -8.21, "interface_energy_with_no_reservoir_J_per_m2": -6.23, "values_are": "means over the cells", "cells_without_a_result": 0, "barrier_standard_error_eV": 0.27, "barrier_standard_error_is": "from the 0.27 eV by which such a contact's cells usually scatter", "chemical_potentials_against_the_elements_eV": {"Ga": -2.61, "O": -1.74, "Y": 0.0}, "cells": [{"contact_face": "(0001)", "contact_strains_percent": [5.1, -4.8], "area_angstrom2": 35.3, "formula": "Ga32O53Y16", "electron_barrier_eV": 0.03, "hole_barrier_eV": 4.15, "interface_energy_J_per_m2": -8.21, "rough_electron_barriers_at_the_semiconductors_upper_and_lower_faces_from_the_field_in_its_middle_eV": [0.1, -0.03], "k_mesh": [6, 6, 1], "largest_force_eV_per_angstrom": 0.117, "relaxation_settled": true, "thickest_mixed_layer_angstrom": 6.0, "contact_atoms": 16, "contact_atoms_over_3.6_angstrom_from_the_semiconductors": 1, "structure_from_the_learned_potential": {"lattice_angstrom": [[-6.077, 0.0, 0.0], [-3.038, -5.808, 0.0], [-1.081, -0.706, 38.214]], "species": ["Y", "Ga", "Y", "O", "Y", "O", "Y", "O", "Y", "O", "O", "Y", "O", "O", "O", "Ga", "Ga", "O", "Ga", "Ga", "O", "O", "O", "O", "Ga", "Ga", "O", "Ga", "Ga", "O", "O", "O", "O", "O", "O", "O", "Ga", "Ga", "Ga", "Ga", "O", "O", "O", "O", "Ga", "Ga", "Ga", "Ga", "O", "O", "O", "O", "O", "O", "O", "O", "Ga", "Ga", "Ga", "Ga", "O", "O", "O", "O", "Ga", "Ga", "Ga", "Ga", "O", "O", "O", "O", "O", "O", "O", "O", "Ga", "Ga", "Ga", "Ga", "O", "O", "O", "O", "Y", "Ga", "Ga", "Y", "O", "O", "Y", "Y", "O", "Y", "O", "Y", "Ga", "Y", "Y", "Y", "Y"], "cartesian_positions_angstrom": [[-4.858, -5.374, -17.56], [-7.035, -2.398, -17.094], [-4.085, -2.206, -16.937], [-3.939, -4.117, -15.906], [-7.967, -4.896, -15.702], [-6.155, -5.62, -14.231], [-1.472, -1.591, -14.084], [-3.097, -5.666, -13.904], [-4.626, -4.044, -13.706], [-3.159, -2.491, -13.01], [-5.952, -2.484, -12.918], [-4.511, -0.63, -12.738], [-4.56, -4.229, -11.226], [-7.586, -4.367, -11.163], [-1.539, -1.569, -11.032], [-3.003, -2.903, -10.946], [-6.115, -2.876, -10.927], [-4.544, -1.536, -10.76], [-4.557, -5.768, -10.098], [-7.592, -5.704, -9.79], [-3.014, -2.981, -9.01], [-6.103, -2.966, -9.005], [-3.116, -5.715, -8.986], [-5.994, -5.697, -8.979], [-4.556, -2.916, -7.949], [-1.523, -2.89, -7.89], [-4.555, -1.266, -7.149], [-6.092, -0.068, -7.024], [-3.022, -0.066, -7.023], [-1.519, -1.294, -7.017], [-7.595, -4.477, -6.926], [-4.556, -4.454, -6.902], [-3.031, -5.665, -5.081], [-6.083, -5.664, -5.08], [-3.038, -3.038, -4.931], [-6.076, -3.038, -4.931], [-7.596, -4.247, -4.864], [-4.557, -4.247, -4.864], [-6.076, -1.428, -4.054], [-3.038, -1.428, -4.054], [-4.557, -1.385, -3.02], [-1.519, -1.385, -3.02], [-7.596, -4.382, -2.931], [-4.557, -4.382, -2.931], [-6.076, -4.339, -1.897], [-3.038, -4.339, -1.897], [-4.557, -1.52, -1.087], [-1.519, -1.52, -1.087], [-3.038, -2.729, -1.02], [-6.076, -2.729, -1.02], [-3.038, -0.118, -0.913], [-6.076, -0.118, -0.913], [-4.557, -1.303, 0.913], [-1.519, -1.303, 0.913], [-7.596, -4.5, 1.02], [-4.557, -4.5, 1.02], [-6.076, -5.709, 1.087], [-3.038, -5.709, 1.087], [-4.557, -2.89, 1.897], [-1.519, -2.89, 1.897], [-3.038, -2.847, 2.931], [-6.076, -2.847, 2.931], [-3.038, -0.036, 3.02], [-6.076, -0.036, 3.02], [-4.557, -5.802, 4.054], [-7.596, -5.802, 4.054], [-3.038, -2.982, 4.864], [-6.076, -2.982, 4.864], [-7.596, -4.192, 4.931], [-4.557, -4.192, 4.931], [-1.544, -1.569, 5.111], [-4.531, -1.57, 5.112], [-6.082, -2.745, 6.85], [-3.032, -2.815, 6.938], [-6.079, -0.218, 6.981], [-3.041, -0.252, 7.218], [-4.574, -1.437, 7.122], [-1.507, -1.436, 7.13], [-6.081, -4.309, 7.676], [-3.028, -4.43, 7.818], [-4.602, -4.493, 8.845], [-7.545, -4.483, 8.875], [-4.63, -1.593, 9.084], [-1.459, -1.597, 9.118], [-3.046, -0.321, 9.89], [-4.277, -3.37, 10.458], [-1.816, -3.315, 10.494], [-6.061, -1.231, 10.752], [-4.412, -0.097, 11.869], [-1.684, -0.332, 12.033], [-6.099, -4.232, 12.755], [-3.19, -1.928, 12.781], [-5.432, -2.104, 13.362], [-3.117, -5.731, 13.738], [-4.922, -4.81, 14.589], [-5.146, -2.716, 15.507], [-2.045, -3.128, 15.511], [-2.668, -0.263, 16.227], [0.028, -0.531, 18.772], [-3.629, -2.918, 18.424], [-6.79, -3.737, 18.355]]}, "structure_relaxed_in_r2scan": {"lattice_angstrom": [[-6.077, 0.0, 0.0], [-3.038, -5.808, 0.0], [-0.742, -0.082, 38.456]], "species": ["Y", "Ga", "Y", "O", "Y", "O", "Y", "O", "Y", "O", "O", "Y", "O", "O", "O", "Ga", "Ga", "O", "Ga", "Ga", "O", "O", "O", "O", "Ga", "Ga", "O", "Ga", "Ga", "O", "O", "O", "O", "O", "O", "O", "Ga", "Ga", "Ga", "Ga", "O", "O", "O", "O", "Ga", "Ga", "Ga", "Ga", "O", "O", "O", "O", "O", "O", "O", "O", "Ga", "Ga", "Ga", "Ga", "O", "O", "O", "O", "Ga", "Ga", "Ga", "Ga", "O", "O", "O", "O", "O", "O", "O", "O", "Ga", "Ga", "Ga", "Ga", "O", "O", "O", "O", "Y", "Ga", "Ga", "Y", "O", "O", "Y", "Y", "O", "Y", "O", "Y", "Ga", "Y", "Y", "Y", "Y"], "cartesian_positions_angstrom": [[-4.808, -5.648, -17.514], [-7.078, -2.591, -17.144], [-4.22, -2.408, -17.01], [-3.926, -4.313, -15.969], [-7.907, -5.048, -15.694], [-6.123, -5.617, -14.127], [-1.492, -1.608, -14.117], [-3.113, -5.689, -13.859], [-4.606, -4.027, -13.793], [-3.126, -2.541, -12.92], [-5.985, -2.533, -12.874], [-4.523, -0.704, -12.765], [-4.563, -4.231, -11.158], [-7.592, -4.353, -11.099], [-1.531, -1.576, -10.941], [-2.998, -2.918, -10.956], [-6.118, -2.9, -10.94], [-4.55, -1.54, -10.735], [-4.559, -5.764, -10.06], [-7.595, -5.719, -9.8], [-3.021, -2.97, -8.969], [-6.096, -2.96, -8.966], [-3.103, -5.722, -8.938], [-6.012, -5.715, -8.934], [-4.557, -2.916, -7.939], [-1.522, -2.884, -7.893], [-4.557, -1.288, -7.063], [-6.088, -0.076, -7.016], [-3.028, -0.074, -7.014], [-1.521, -1.298, -6.964], [-7.598, -4.466, -6.879], [-4.556, -4.463, -6.861], [-3.034, -5.657, -5.043], [-6.08, -5.657, -5.042], [-3.038, -3.038, -4.931], [-6.076, -3.038, -4.931], [-7.596, -4.247, -4.864], [-4.557, -4.247, -4.864], [-6.076, -1.428, -4.054], [-3.038, -1.428, -4.054], [-4.557, -1.385, -3.02], [-1.519, -1.385, -3.02], [-7.596, -4.382, -2.931], [-4.557, -4.382, -2.931], [-6.076, -4.339, -1.897], [-3.038, -4.339, -1.897], [-4.557, -1.52, -1.087], [-1.519, -1.52, -1.087], [-3.038, -2.729, -1.02], [-6.076, -2.729, -1.02], [-3.038, -0.118, -0.913], [-6.076, -0.118, -0.913], [-4.557, -1.303, 0.913], [-1.519, -1.303, 0.913], [-7.596, -4.5, 1.02], [-4.557, -4.5, 1.02], [-6.076, -5.709, 1.087], [-3.038, -5.709, 1.087], [-4.557, -2.89, 1.897], [-1.519, -2.89, 1.897], [-3.038, -2.847, 2.931], [-6.076, -2.847, 2.931], [-3.038, -0.036, 3.02], [-6.076, -0.036, 3.02], [-4.557, -5.802, 4.054], [-7.596, -5.802, 4.054], [-3.038, -2.982, 4.864], [-6.076, -2.982, 4.864], [-7.596, -4.192, 4.931], [-4.557, -4.192, 4.931], [-1.542, -1.574, 5.052], [-4.535, -1.58, 5.049], [-6.087, -2.742, 6.809], [-3.029, -2.809, 6.894], [-6.074, -0.153, 6.892], [-3.051, -0.19, 7.118], [-4.584, -1.391, 7.089], [-1.502, -1.375, 7.104], [-6.098, -4.268, 7.744], [-3.014, -4.409, 7.85], [-4.606, -4.482, 8.836], [-7.54, -4.474, 8.922], [-4.677, -1.56, 8.977], [-1.428, -1.529, 9.005], [-3.084, -0.51, 9.866], [-4.294, -3.765, 10.645], [-1.942, -3.774, 10.87], [-6.114, -1.543, 10.669], [-4.386, -0.449, 11.844], [-1.604, -0.677, 12.17], [-6.011, -4.585, 12.913], [-3.178, -2.162, 12.86], [-5.365, -2.476, 13.502], [-2.974, -6.035, 13.697], [-4.711, -5.077, 14.68], [-4.906, -3.005, 15.614], [-1.853, -3.465, 15.899], [-2.719, -0.407, 16.216], [0.108, -0.304, 18.518], [-3.399, -2.638, 18.697], [-6.566, -3.696, 18.548]]}}], "notes_on_the_results": {"notes": ["in cell 1 one or more of the contact's atoms have at least four O neighbours, as in their oxide, which the mixed layer's thickness can miss; the barrier is that of this reacted interface", "in cell 1 the two interfaces together hold much more O than the semiconductor's formula gives, as the search could add and remove atoms; a real contact with less O to draw on could have another barrier", "at electron barriers under 0.31 eV the Fermi level is inside r²SCAN's own conduction band, whose electrons may hold the barrier up", "in its cell the two crystals have mixed, so the interface isn't abrupt: the barrier there is that of the mixed layer found, and not of the contact's own crystal and face, and the interface energy includes the heat of that reaction, as far as this thin cell and short search let it go", "the search could add or remove atoms at the chemical potentials given, as if from a reservoir, and the interface energy includes what that gained; had the two crystals been their only source, with pure elements left over, the same cells would give −6.23 J/m², or less if those elements reacted in turn", "in cell 1 the thin contact has sheared, changed its structure or lost its order, as most atoms in its middle have left its crystal's sites, and the interface energy includes what that gained", "the valence edge is the highest level on the k-mesh, without spin–orbit coupling, so the gap and the hole barrier may be a little over this method's converged values"]}, "run_times": ["structure search with the learned potential PET-MAD (101 atoms): 644 s on 16 vCPUs (AMD EPYC).", "r²SCAN relaxation (101 atoms): 258 s on 16 vCPUs (Intel Xeon).", "r²SCAN single point (101 atoms): 382 s on 16 vCPUs (AMD EPYC)."]}